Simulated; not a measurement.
{"formula": "Ni2SbTe", "space_group": "P-3m1", "property": "electric field gradients and quadrupole couplings", "method": {"name": "r²SCAN+rVV10", "program": "our DFT code", "known_error": "In our tests on 74 crystals, 83 quadrupole couplings of various elements lay typically 10% from the measured ones, and within 25% four times in five, though small ones can be far off."}, "notes": ["The gradients are for atoms at rest. Vzz is the tensor's principal value of largest size. A coupling is the size of eQVzz/h, for the isotope's tabulated quadrupole moment Q (Stone, IAEA, INDC(NDS)-0833, 2021). A site's number counts its element's sites in the structure's order.", "Spin–orbit coupling is left out, which can move the gradients at and beside Sb and Te. In our tests it moved some heavy elements' by next to nothing, and Bi's in Bi₂Se₃ by over half."], "caution": "Some of these results are doubtful; see the notes after them.", "values": {"sites": {"Ni1": {"Vzz_1e21_V_per_m2": -2.55, "asymmetry": 0.0, "isotope": "61Ni", "quadrupole_coupling_size_MHz": 9.99, "highest_NQR_line_MHz": 4.99}, "Ni2": {"Vzz_1e21_V_per_m2": -1.24, "asymmetry": 0.0, "isotope": "61Ni", "quadrupole_coupling_size_MHz": 4.86, "highest_NQR_line_MHz": 2.43}, "Sb": {"Vzz_1e21_V_per_m2": 12.8, "asymmetry": 0.0, "Vzz_axis": "along c", "isotope": "121Sb", "quadrupole_coupling_size_MHz": 168, "highest_NQR_line_MHz": 50.4}, "Te": {"Vzz_1e21_V_per_m2": -12.8, "asymmetry": 0.0}}}, "structure": {"cell": {"a": 3.803, "c": 12.106}, "sites": [["Ni", "2d", "1/3", "2/3", 0.0459], ["Ni", "2d", "1/3", "2/3", 0.2624], ["Sb", "2c", 0, 0, 0.1421], ["Te", "2d", "1/3", "2/3", 0.6329]], "relaxed_in": "r²SCAN+rVV10", "starting_structure": "a calculated one from the Alexandria database"}, "ground_state": {"method": "r²SCAN+rVV10", "program": "our DFT code", "energy_above_hull_meV_per_atom": 95, "magnetic_order": "none"}, "notes_on_the_results": {"notes": ["By Löwdin's projections, Sb's p orbital along the axis of Vzz holds 1.10 electrons, and the two across it 1.19 each on average. These counts move charge from anions to cations, so they compare only between sites with like neighbours, and to about 0.03 electron. In our tests an imbalance of under 0.2 electron followed the gradient poorly.", "The gradient at Ni1 and Ni2 is less sure than the known error says. In our repeats of gradients over 0.3 × 10²¹ V/m² that passed our other checks, our DFT code's and VASP's sizes differed by over a quarter at 17 of 48 sites of Ni and 12 of 44 of Ir, against 4% of all others.", "At Ni1, Ni2 and Te, a coarser mesh of k-points may change the gradient by up to a quarter, or by 0.04 × 10²¹ V/m² where it is small.", "The remaining notes are on the crystal's structure and ground state.", "Another structure of this formula, one from the Materials Project in space group P-6m2, lies 62 meV per atom below the crystal."]}, "run_times": {"this_property": ["Our DFT code, r²SCAN+rVV10 single point with electric field gradients, 2 runs (8 atoms): 22 s (1,734 k-points) and 43 s (3,388 k-points) on 16 vCPUs (Intel Xeon).", "Our DFT code, r²SCAN+rVV10 single point (8 atoms, 676 k-points): 48 s on 4 vCPUs (Intel Xeon).", "Together these used 21 vCPU-minutes."]}}